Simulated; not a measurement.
{"formula": "YSc5S6", "space_group": "C2/m", "property": "plasma frequency and Fermi velocity", "method": {"name": "r²SCAN", "program": "The DFT code and BoltzTraP2 26.3.1", "known_error": "In our tests on 28 metals, its plasma frequencies missed the measured ones by 13% in the median and were mostly too high, most of all in the magnets Fe and FeSn, at 1.7 and 2.6 times the measured."}, "notes": ["BoltzTraP2 interpolated the bands from 16214 irreducible k-points. The sums over the Fermi surface are at 300 K, without spin–orbit coupling. The plasma frequency is Drude's, unscreened. All electrons are taken to have one mean free path λ, which isn't calculated. Correlations that make electrons heavier are left out."], "values": {"plasma_frequency_eV": 5.83, "rms_fermi_velocity_1e5_m_per_s": 6.84, "resistivity_times_mean_free_path_1e-16_ohm_m2": 10.3, "lowest_plasma_frequency_eV": 5.59, "highest_plasma_frequency_eV": 6.01, "resistivity_times_mean_free_path_along_best_axis_1e-16_ohm_m2": 9.77, "resistivity_times_mean_free_path_along_worst_axis_1e-16_ohm_m2": 11.0}, "structure": {"cell": {"a": 6.453, "b": 11.167, "c": 6.453, "beta": 109.48}, "sites": [["Y", "2a", 0, 0, 0], ["Sc", "2d", 0, 0.5, 0.5], ["Sc", "4g", 0, 0.3348, 0], ["Sc", "4h", 0, 0.1622, 0.5], ["S", "4i", 0.2577, 0, 0.7457], ["S", "8j", 0.2433, 0.3283, 0.7439]], "relaxed_in": "r²SCAN", "starting_structure": "a calculated one from the Alexandria database"}, "ground_state": {"method": "r²SCAN", "program": "dft", "energy_above_hull_meV_per_atom": 25, "magnetic_order": "none"}, "notes_on_the_results": {"notes": ["The plasma frequency is 6.01 eV at 6° from [101], 5.89 at 6° from [10−1] and 5.59 along b, with a root mean square of 5.83. On their own k-mesh, these sums have 0.51 states per eV and atom at the Fermi level.", "The resistivity times λ is 9.77 × 10⁻¹⁶ Ω m² at 3° from [101], 10.3 at 3° from [10−1] and 11.0 along b, with a harmonic mean of 10.3."]}, "run_times": {"this_property": ["r²SCAN single point with band energies, 22 runs (12 atoms, 6×6×6 k-mesh): from 11 s (bands at 100 k-points) to 52 s (bands at 1,804 k-points) on 16 vCPUs (AMD EPYC), summing to 12 min.", "BoltzTraP2, band interpolation and Boltzmann transport, 4 runs (12 atoms): from 8 s (7 bands, 100 irreducible k-points) to 27 s (8 bands, 1,957 irreducible k-points) on 4 vCPUs (AMD EPYC), summing to 58 s.", "BoltzTraP2, band interpolation and Boltzmann transport, 2 runs (12 atoms, 8 bands): 76 s (5,414 irreducible k-points) and 13 min (16,214 irreducible k-points) on 32 vCPUs.", "Together these used 11 vCPU-hours."]}}